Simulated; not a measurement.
{"formula": "K2CdSb(SH)S3", "space_group": "P-1", "property": "dielectric response", "method": {"name": "r²SCAN perturbation theory for the field, and r²SCAN+rVV10 finite displacements for the vibrations, at 0 K", "program": "dft", "known_error": "In our tests against measurements, in r²SCAN, electronic permittivities of main-group and closed-shell compounds were typically 4% too high (65 crystals), and static ones under 20 were 4% off (85, mostly measured at room temperature)."}, "notes": ["Harmonic stretches of bonds to H lie several per cent above the real ones.", "The indices and the reflectance, at normal incidence, hold well below the gap and above the vibrations, and the polarisability is by Clausius and Mossotti's relation. A single permittivity is a mean over directions, and the single index and the reflectance follow from the mean electronic permittivity. The principal indices are listed lowest first, and the birefringence is their spread.", "Tensors have x along a and y in the plane of a and b, and a Born tensor is that of the atom at its site's listed position, with a row for each direction of the field. An element's sites are numbered in the structure's order.", "The listed frequencies are harmonic, at Γ and transverse, with each degenerate set given once. Stability away from Γ wasn't calculated.", "The values leave out spin–orbit coupling.", "The remaining notes are on the crystal's structure and ground state.", "The gap in r²SCAN+rVV10 is typically 20 to 30% too narrow, by our tests."], "values": {"static_permittivity": 8.03, "electronic_permittivity": 4.21, "ionic_permittivity": 3.82, "refractive_index": 2.05, "principal_refractive_indices": [1.905, 2.112, 2.131], "birefringence": 0.226, "reflectance_below_the_gap": 0.119, "electronic_polarisability_Å3_per_formula_unit": 28.3, "static_permittivity_tensor": [[9.36, 0.16, -0.29], [0.16, 6.35, 0.51], [-0.29, 0.51, 8.38]], "electronic_permittivity_tensor": [[4.47, -0.01, -0.03], [-0.01, 3.67, 0.19], [-0.03, 0.19, 4.49]], "born_charges_e": [{"site": "K1", "mean": 1.3, "tensor": [[1.13, -0.04, -0.07], [-0.02, 1.29, -0.16], [0.08, -0.05, 1.49]]}, {"site": "K2", "mean": 1.19, "tensor": [[1.1, 0.01, 0.06], [-0.03, 1.51, 0.11], [-0.05, -0.02, 0.96]]}, {"site": "Cd", "mean": 2.05, "tensor": [[2.31, -0.06, -0.1], [0.04, 1.5, 0.19], [0.2, -0.02, 2.33]]}, {"site": "Sb", "mean": 2.24, "tensor": [[2.84, 0.07, 0.09], [-0.03, 0.97, 0.22], [-0.14, 0.44, 2.9]]}, {"site": "H", "mean": 0.13, "tensor": [[0.08, -0.02, -0.04], [-0.07, 0.12, 0.02], [-0.14, 0.02, 0.19]]}, {"site": "S1", "mean": -1.83, "tensor": [[-2.77, -0.48, 0.69], [-0.04, -1.35, 0.04], [0.47, 0.19, -1.37]]}, {"site": "S2", "mean": -1.37, "tensor": [[-0.9, 0.05, 0.01], [0.07, -1.09, -0.36], [-0.04, -0.36, -2.11]]}, {"site": "S3", "mean": -1.89, "tensor": [[-1.23, 0.1, 0.18], [0.04, -1.57, -0.19], [0.18, -0.53, -2.86]]}, {"site": "S4", "mean": -1.82, "tensor": [[-2.55, 0.37, -0.83], [0.05, -1.38, 0.13], [-0.55, 0.32, -1.53]]}], "infrared_active_frequencies_cm-1": [67, 74, 80, 82, 86, 91, 96, 100, 102, 126, 132, 138, 141, 153, 222, 240, 257, 276, 306, 319, 342, 364, 553, 2617], "permittivity_that_each_adds": [0.07, 0.0, 0.17, 0.19, 0.03, 0.26, 0.07, 0.12, 0.13, 0.17, 0.31, 0.24, 0.39, 0.42, 0.16, 0.35, 0.04, 0.15, 0.32, 0.17, 0.01, 0.03, 0.01, 0.0], "other_optical_frequencies_cm-1": [40, 54, 57, 60, 69, 78, 86, 92, 92, 105, 112, 114, 123, 131, 132, 148, 154, 222, 243, 255, 278, 306, 311, 343, 364, 539, 2615], "highest_polar_longitudinal_frequency_cm-1": 2617}, "structure": {"cell": {"a": 7.195, "b": 7.477, "c": 8.756, "alpha": 77.16, "beta": 88.62, "gamma": 87.39}, "sites": [["K", "2i", 0.203, 0.1533, 0.0564], ["K", "2i", 0.2613, 0.8798, 0.5741], ["Cd", "2i", 0.2591, 0.6157, 0.2042], ["Sb", "2i", 0.2605, 0.3786, 0.6146], ["H", "2i", 0.3842, 0.6365, 0.8766], ["S", "2i", 0.0012, 0.1841, 0.7065], ["S", "2i", 0.2064, 0.602, 0.9217], ["S", "2i", 0.3133, 0.2923, 0.362], ["S", "2i", 0.4892, 0.1658, 0.7631]], "relaxed_in": "r²SCAN+rVV10", "starting_structure": "a calculated one from the Open Quantum Materials Database"}, "ground_state": {"method": "r²SCAN+rVV10", "program": "dft", "energy_above_hull_meV_per_atom": 0, "magnetic_order": "none"}, "notes_on_the_results": {"notes": ["Of the 3.82 that the ions add to the mean permittivity, 0.42 comes from the vibration at 153 cm⁻¹ (kinetic energy 76% S and 18% K), 0.39 from that at 141 cm⁻¹ (60% S and 32% K) and 0.35 from that at 240 cm⁻¹ (84% S and 13% Cd). The lowest vibration that adds 0.1 or more is at 80 cm⁻¹ (27% Sb, 26% Cd, 24% S and 23% K), and adds 0.17. The polar vibrations' mean frequency, weighted by what each adds and taken over inverse squares, is 131 cm⁻¹. That leaves out those under 80 cm⁻¹, which together add only 0.08.", "The lowest optical vibration's kinetic energy is 50% Cd, 22% Sb and 21% S, and the highest one's 97% H.", "The structure's symmetry forbids piezoelectricity."]}, "run_times": {"this_property": ["r²SCAN+rVV10 finite-difference Γ-point phonons with their ground state (18 atoms, 24 k-points): 3.4 min on 16 vCPUs (AMD EPYC).", "r²SCAN DFPT permittivity and Born charges with their ground state (18 atoms, 24 k-points, further k-points of its own for the field's response): 34 s on 16 vCPUs (AMD EPYC).", "Together these used 63 vCPU-minutes."]}}